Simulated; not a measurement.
{"formula": "Mn2ZrF8", "space_group": "I-4", "property": "dielectric response", "method": {"name": "r²SCAN+U (U = 1.7 eV on Mn) finite displacements for the vibrations and the Born charges, by forces and Berry phases, and HSE06 perturbation theory for the electronic permittivity, at 0 K, in its magnetic order", "program": "dft", "known_error": "In our tests of this method on magnetic insulators in which HSE06 gave a value, most of them with a U, the electronic permittivity was typically 5% from the measured one (12 crystals, whose mean errors reached 10%), and the static one typically 7% (15, many measured at room temperature, whose mean errors reached 21%)."}, "notes": ["Perturbation theory here doesn't take r²SCAN with spin, so the electronic permittivity is HSE06's, on the same structure.", "The indices and the reflectance, at normal incidence, hold well below the gap and above the vibrations, and the polarisability is by Clausius and Mossotti's relation. A single permittivity is a mean over directions, and the single index and the reflectance follow from the mean electronic permittivity. The principal indices are listed lowest first, and the birefringence is their spread.", "Tensors have x along a and y in the plane of a and b, and a Born tensor is that of the atom at its site's listed position, with a row for each direction of the field. An element's sites are numbered in the structure's order.", "The listed frequencies are harmonic, at Γ and transverse, with each degenerate set given once. Stability away from Γ wasn't calculated.", "The static permittivity is for a cell that keeps its shape, so it leaves out any part from a piezoelectric strain.", "The remaining notes are on the crystal's structure and ground state.", "In our tests on five chlorides and bromides, the gap in r²SCAN with a U was up to 1.5 eV too narrow. We have tested no fluoride, whose gap may be several eV too narrow.", "r²SCAN+U can choose the wrong magnetic order, or give one to a crystal that really has none."], "caution": "Some of these results are doubtful; see the notes after them.", "structure": {"cell": {"a": 4.996, "c": 10.87}, "sites": [["Mn", "4e", 0, 0, 0.3229], ["Zr", "2a", 0, 0, 0], ["F", "8g", 0.182, 0.189, 0.1682], ["F", "8g", 0.2241, 0.7627, 0.5612]], "relaxed_in": "r²SCAN+U (U = 1.7 eV on Mn)", "starting_structure": "a calculated one from the Open Quantum Materials Database"}, "values": {"static_permittivity": 12.4, "electronic_permittivity": 2.44, "ionic_permittivity": 9.91, "refractive_index": 1.56, "principal_refractive_indices": [1.56, 1.56, 1.566], "birefringence": 0.006, "reflectance_below_the_gap": 0.048, "electronic_polarisability_Å3_per_formula_unit": 10.5, "static_permittivity_tensor": [[13.5, 0, 0], [0, 13.5, 0], [0, 0, 10.1]], "electronic_permittivity_tensor": [[2.44, 0, 0], [0, 2.44, 0], [0, 0, 2.45]], "born_charges_e": [{"site": "Mn", "mean": 2.5, "tensor": [[2.47, 0.04, 0], [0.06, 2.47, 0], [0, 0, 2.55]]}, {"site": "Zr", "mean": 4.76, "tensor": [[4.8, 0.02, 0], [-0.02, 4.8, 0], [0, 0, 4.67]]}, {"site": "F1", "mean": -1.21, "tensor": [[-1.08, -0.42, -0.14], [-0.42, -1.09, -0.15], [-0.11, -0.11, -1.45]]}, {"site": "F2", "mean": -1.23, "tensor": [[-1.37, 0.69, 0.44], [0.69, -1.34, -0.43], [0.4, -0.4, -0.99]]}], "infrared_active_frequencies_cm-1": [106, 124, 157, 177, 184, 263, 273, 285, 287, 291, 329, 339, 387, 500, 530], "permittivity_that_each_adds": [5.36, 0.02, 0.32, 1.96, 0.02, 0.61, 0.08, 0.33, 0.0, 0.02, 0.02, 0.18, 0.23, 0.68, 0.07], "other_optical_frequencies_cm-1": [15, 172, 257, 295, 312, 376, 596], "highest_polar_longitudinal_frequency_cm-1": 625}, "ground_state": {"method": "r²SCAN+U", "program": "dft", "energy_above_hull_meV_per_atom": 0, "magnetic_order": "antiferromagnetic"}, "notes_on_the_results": {"notes": ["Of the 9.91 that the ions add to the mean permittivity, 5.36 comes from the vibration at 106 cm⁻¹ (kinetic energy 59% F and 41% Mn) and 1.96 from that at 177 cm⁻¹ (70% F and 23% Mn). The polar vibrations' mean frequency, weighted by what each adds and taken over inverse squares, is 132 cm⁻¹.", "The lowest optical vibration's kinetic energy is 100% F, and the highest one's 99% F.", "The lowest frequency is too near zero to tell whether the crystal would distort, since for such a vibration a real one under 20 cm⁻¹ can't be told from an imaginary one.", "For comparison, the crystal was relaxed again and calculated wholly in PBEsol, with a U of 3.9 eV on Mn. Its volume there is 0.2% larger, and its space group is I-42m. Its gap on the k-mesh is then 4.92 eV. That gives a mean electronic permittivity of 2.68 and a static one of 13.7, with the lowest vibration at 26 cm⁻¹. That relaxation, and any run in PBEsol with phonons or Berry phases, count in this record's times, but not in its values.", "The remaining notes are on the crystal's structure and ground state.", "The crystal's structure is within 0.1 Å of space group I-42m."]}, "run_times": {"this_property": ["r²SCAN+U finite-difference Γ-point phonons with their ground state (22 atoms, 75 k-points, spin-polarised): 4.2 min on 16 vCPUs (Intel Xeon).", "r²SCAN+U single point with Berry-phase polarisation (22 atoms, 75 k-points, spin-polarised): 16 s on 4 vCPUs (AMD EPYC).", "r²SCAN+U single point with Berry-phase polarisation, 17 runs (22 atoms, 75 k-points, spin-polarised): 25 to 53 s each on 16 vCPUs (Intel Xeon), summing to 11 min.", "HSE06 single point (22 atoms, 8 k-points, spin-polarised): 14 s on 16 vCPUs (Intel Xeon).", "HSE06 DFPT permittivity and Born charges with their ground state (22 atoms, 8 k-points, further k-points of its own for the field's response, spin-polarised): 5.3 min on 16 vCPUs (Intel Xeon).", "PBEsol+U single point (22 atoms, 75 k-points, spin-polarised): 16 s on 4 vCPUs (AMD EPYC).", "PBEsol+U relaxation, 2 runs (22 atoms, spin-polarised): 14 s (144 k-points, 2 steps) and 15 s (75 k-points, 7 steps) on 16 vCPUs (AMD EPYC).", "PBEsol+U single point with band energies, 2 runs (22 atoms, 144 k-points, spin-polarised): 13 s (bands at 12 k-points) and 21 s (bands at 50 k-points) on 16 vCPUs (AMD EPYC).", "PBEsol+U DFPT Γ-point phonons, permittivity and Born charges with their ground state (22 atoms, 75 k-points, further k-points of its own for the field's response, spin-polarised): 2.6 min on 16 vCPUs (Intel Xeon).", "Together these used 6.4 vCPU-hours."]}}